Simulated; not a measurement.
{"formula": "Ta2ZnGa2Al3", "space_group": "P-4m2", "property": "relaxed structure and formation energy", "method": {"name": "r²SCAN", "program": "dft", "known_error": "On alloys and other crystals with few anions or none in our tests, it missed measured formation enthalpies by 0.05 eV per atom and volumes by 1.5% on average. Its competing phases and elements may have used any of our builds. Put on one zero, their energies agreed within 0.13 meV per atom in nine of ten, but about one magnetic run in fifty ended in another state."}, "notes": ["A learned potential took the relaxation's first steps, and DFT finished it. No distortion of lower symmetry was looked for, except any that an order of spins or orbitals brings, so the crystal may be unstable against one.", "The values with spin–orbit coupling rest on a further run, with no atom moved. All the others leave it out.", "The hull is built from a list of measured and predicted phases of these elements, in the same method. Most of those were relaxed by a learned potential and then loosely by DFT, which in a few left the potential's cell as it was.", "In our tests the cohesive energies of 22 transition metals missed by 0.4 eV per atom on average, and a compound carries its elements' errors in proportion.", "The states at the Fermi level are averaged over about 0.1 eV.", "A label such as Ga1 counts that element's sites, in the structure's order.", "The formation energy is relative to bcc Ta, hcp Zn, α-Ga and fcc Al.", "Our list of phases has no other structure of this formula, so none was compared."], "structure": {"cell": {"a": 3.784, "c": 8.624}, "sites": [["Ta", "2g", 0, 0.5, 0.2533], ["Zn", "1a", 0, 0, 0], ["Ga", "1b", 0.5, 0.5, 0], ["Ga", "1c", 0.5, 0.5, 0.5], ["Al", "1d", 0, 0, 0.5], ["Al", "2g", 0, 0.5, 0.7629]], "relaxed_in": "r²SCAN", "before_relaxation": {"source": "a calculated one, made by putting other elements into a structure from the Materials Project or the Crystallography Open Database and relaxing it with the learned potential PET-OMat", "space_group": "P-4m2", "cell": {"a": 3.818, "c": 8.722}, "sites": [["Ta", "2g", 0, 0.5, 0.2541], ["Zn", "1a", 0, 0, 0], ["Ga", "1b", 0.5, 0.5, 0], ["Ga", "1c", 0.5, 0.5, 0.5], ["Al", "1d", 0, 0, 0.5], ["Al", "2g", 0, 0.5, 0.761]]}}, "values": {"formation_energy_eV_per_atom": -0.256, "energy_above_hull_meV_per_atom": 58, "cohesive_energy_eV_per_atom": 4.49, "band_gap_eV": 0.0, "states_at_fermi_level_per_eV_per_atom": 0.23, "unenhanced_sommerfeld_coefficient_mJ_per_K2_per_mol_of_atoms": 0.54, "density_g_per_cm3": 8.71, "volume_Å3_per_atom": 15.43, "magnetic_order": "none", "formation_energy_with_spin_orbit_eV_per_atom": -0.254, "band_gap_with_spin_orbit_eV": 0.0, "states_at_fermi_level_with_spin_orbit_per_eV_per_atom": 0.22, "dimensions_of_bonding": 3, "is_polar": false, "nearest_neighbours_Å": {"Ga–Al": 2.68, "Ta–Al": 2.68, "Zn–Ga": 2.68}, "neighbours": {"Ta": "6 Al (4 at 2.68 and 2 at 2.85 Å), 4 Ga (2 at 2.85 and 2 at 2.89 Å) and 2 Zn at 2.89 Å [cuboctahedron]", "Zn": "4 Ga at 2.68 Å, 4 Al at 2.79 Å and 4 Ta at 2.89 Å [cuboctahedron]", "Ga1": "4 Zn at 2.68 Å, 4 Al at 2.79 Å and 4 Ta at 2.89 Å [cuboctahedron]", "Ga2": "8 Al (4 at 2.68 and 4 at 2.95 Å) and 4 Ta at 2.85 Å [cuboctahedron]", "Al1": "4 Ga at 2.68 Å, 4 Ta at 2.85 Å and 4 Al at 2.95 Å [cuboctahedron]", "Al2": "4 Ta at 2.68 Å, 2 Zn at 2.79 Å, 4 Ga (2 at 2.79 and 2 at 2.95 Å) and 2 Al at 2.95 Å [cuboctahedron]"}, "shortest_distances_of_other_pairs_Å": {"Ta–Ta": 3.78, "Zn–Zn": 3.78, "Ga–Ga": 3.78}, "lowest_mixture_of_other_formulas": [{"formula": "TaGaAl2", "space_group": "I4/mmm", "share_of_atoms": 0.583, "formation_energy_eV_per_atom": -0.349, "structure_is_from": "OQMD"}, {"formula": "TaZnAl", "space_group": "Cmcm", "share_of_atoms": 0.188, "formation_energy_eV_per_atom": -0.339, "structure_is_from": "our own calculations"}, {"formula": "TaZn3Ga3", "space_group": "R-3m", "share_of_atoms": 0.146, "formation_energy_eV_per_atom": -0.15, "structure_is_by_analogy": true}, {"formula": "TaGa2Al", "space_group": "I-4m2", "share_of_atoms": 0.083, "formation_energy_eV_per_atom": -0.292, "structure_is_from": "Alexandria"}], "energy_above_that_mixture_meV_per_atom": 58}, "notes_on_the_results": {"notes": ["No lower state came from starting with parallel spins."]}, "run_times": {"relaxation_and_ground_state": ["r²SCAN single point, 5 runs (8 atoms): from 6 s (72 k-points, spin-polarised) to 26 s (256 k-points, spin-polarised, light settings) on 4 vCPUs, summing to 74 s.", "r²SCAN relaxation (8 atoms, 294 k-points, 6 steps): 17 s on 4 vCPUs (AMD EPYC).", "r²SCAN single point with band energies (8 atoms, 384 k-points, bands at 178 k-points): 11 s on 4 vCPUs (AMD EPYC 9R45).", "r²SCAN single point with density of states (8 atoms, 144 k-points, 1,152-point k-mesh for the density of states): 12 s on 4 vCPUs (Intel Xeon 6975P-C).", "r²SCAN+SOC single point with density of states (8 atoms, 144 k-points, 1,152-point k-mesh for the density of states): 41 s on 4 vCPUs (Intel Xeon 6975P-C).", "Together these used 10 vCPU-minutes."]}}